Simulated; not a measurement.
{"formula": "C14H28CdN2O12S2", "space_group": "P-1", "property": "relaxed structure and formation energy", "method": {"name": "r²SCAN+rVV10", "program": "dft", "known_error": "On molecular and organic crystals with hydrogen in our tests, none with a Hubbard U, it put 14 formation energies 0.1 eV per atom below their measured enthalpies, and made volumes 5% too small, on average. Its competing phases and elements may have used any of our builds. Put on one zero, their energies agreed within 0.13 meV per atom in nine of ten, but about one magnetic run in fifty ended in another state."}, "notes": ["The hull is built from a list of measured and predicted phases of these elements, in the same method. Most of those were relaxed by a learned potential and then loosely by DFT, which in a few left the potential's cell as it was.", "The formation energy leaves out zero-point energy, which matters with so much hydrogen, and in our tests those of compounds rich in N–H bonds lay 0.06 to 0.19 eV per atom below their measured enthalpies.", "The cohesive energy is relative to free atoms, and not to free molecules.", "An organic compound can lie far above the hull and still keep, since its bonds change only over high barriers.", "The groups are judged by their atoms' distances, and leave out bonds to metals.", "A label such as H1 counts that element's sites, in the structure's order.", "The formation energy is relative to N₂ molecules, H₂ molecules, hcp Cd, graphite, O₂ molecules and orthorhombic S₈.", "Our list of phases has no other structure of this formula, so none was compared.", "In a crystal of molecules, the gap in r²SCAN+rVV10 was typically 35 to 45% narrower than by G₀W₀ in our tests."], "values": {"formation_energy_eV_per_atom": -0.599, "energy_above_hull_meV_per_atom": 122, "cohesive_energy_eV_per_atom": 4.41, "band_gap_eV": 4.4, "gap_is_direct": false, "least_direct_gap_eV": 4.43, "density_g_per_cm3": 1.79, "volume_Å3_per_atom": 9.33, "magnetic_order": "none", "covalent_groups_of_non_metals_per_formula_unit": {"C7H10N": 2, "H2O": 4, "SO4": 2}, "dimensions_of_bonding": 0, "is_polar": false, "nearest_neighbours_Å": {"H–O": 0.98, "N–H": 1.03, "H–C": 1.08, "C–C": 1.39, "O–S": 1.47, "Cd–O": 2.25}, "neighbours": {"N": "3 H (2 at 1.03 and 1 at 1.04 Å) and 1 C at 1.49 Å", "H1, H2, H4, H6, H12, H13 and H14": "1 C at 1.08 to 1.09 Å", "H3, H8 and H11": "1 N at 1.03 to 1.04 Å, facing 1 O at 1.76 to 1.80 Å (N–H···O 161 to 177°)", "H5, H7, H9 and H10": "1 O at 0.98 Å, facing 1 O at 1.70 to 1.74 Å (O–H···O 168 to 177°)", "Cd": "6 O (2 at 2.25, 2 at 2.27 and 2 at 2.34 Å) [CdO₆ octahedron, angles 85 to 95°]", "C1, C2, C3, C6 and C7": "1 H at 1.08 to 1.09 Å and 2 C at 1.39 to 1.40 Å (C–C–C 120°)", "C4": "3 C (1 at 1.39, 1 at 1.40 and 1 at 1.50 Å)", "C5": "2 H at 1.09 Å (109° apart), 1 N at 1.49 Å and 1 C at 1.50 Å (N–C–C 111°)", "O1": "1 S at 1.49 Å and 1 Cd at 2.34 Å (S–O–Cd 138°)", "O2, O5 and O6": "1 S at 1.47 to 1.50 Å", "O3 and O4": "2 H at 0.98 Å (105 to 109° apart) and 1 Cd at 2.25 to 2.27 Å", "S": "4 O at 1.47 to 1.50 Å"}, "lowest_mixture_of_other_formulas": [{"formula": "H2O", "space_group": "R-3", "share_of_atoms": 0.475, "formation_energy_eV_per_atom": -1.067, "structure_is_from": "the Materials Project"}, {"formula": "C", "share_of_atoms": 0.226}, {"formula": "(NH4)2CO3·H2O", "space_group": "Pnma", "share_of_atoms": 0.192, "formation_energy_eV_per_atom": -0.855, "structure_is_from": "OQMD"}, {"formula": "(NH4)2S5", "space_group": "P2_1/c", "share_of_atoms": 0.042, "formation_energy_eV_per_atom": -0.3, "structure_is_from": "the Materials Project"}, {"formula": "CdS", "space_group": "P6_3mc", "share_of_atoms": 0.034, "formation_energy_eV_per_atom": -0.786, "structure_is_from": "the Materials Project"}, {"formula": "(NH4)2S", "space_group": "Fm-3m", "share_of_atoms": 0.031, "formation_energy_eV_per_atom": -0.377, "structure_is_from": "OQMD"}], "energy_above_that_mixture_meV_per_atom": 122}, "structure": {"cell": {"a": 6.639, "b": 8.115, "c": 10.872, "alpha": 81.67, "beta": 78.04, "gamma": 74.85}, "sites": [["N", "2i", 0.3116, 0.5967, 0.8124], ["H", "2i", 0.006, 0.5768, 0.5816], ["H", "2i", 0.0773, 0.2149, 0.6038], ["H", "2i", 0.1626, 0.6784, 0.8283], ["H", "2i", 0.1613, 0.9756, 0.3007], ["H", "2i", 0.1865, 0.6493, 0.0999], ["H", "2i", 0.2508, 0.422, 0.7096], ["H", "2i", 0.3079, 0.1541, 0.8839], ["H", "2i", 0.3198, 0.5023, 0.8872], ["H", "2i", 0.3766, 0.7425, 0.0531], ["H", "2i", 0.3938, 0.9735, 0.8333], ["H", "2i", 0.4226, 0.667, 0.8098], ["H", "2i", 0.4283, 0.256, 0.4321], ["H", "2i", 0.5156, 0.4452, 0.6759], ["H", "2i", 0.4831, 0.9571, 0.388], ["Cd", "1a", 0, 0, 0], ["C", "2i", 0.0645, 0.776, 0.4342], ["C", "2i", 0.1116, 0.6587, 0.5371], ["C", "2i", 0.1982, 0.8835, 0.3802], ["C", "2i", 0.2953, 0.6452, 0.5849], ["C", "2i", 0.349, 0.5143, 0.6928], ["C", "2i", 0.379, 0.8733, 0.4297], ["C", "2i", 0.4284, 0.754, 0.5309], ["O", "2i", 0.0882, 0.1746, 0.1242], ["O", "2i", 0.1258, 0.4558, 0.1464], ["O", "2i", 0.2223, 0.7592, 0.0664], ["O", "2i", 0.2655, 0.067, 0.8477], ["O", "2i", 0.3529, 0.295, 0.9763], ["O", "2i", 0.4003, 0.2047, 0.193], ["S", "2i", 0.2409, 0.2839, 0.1114]], "relaxed_in": "r²SCAN+rVV10", "before_relaxation": {"source": "a measured one from the Crystallography Open Database", "space_group": "P-1", "cell": {"a": 6.636, "b": 8.138, "c": 11.087, "alpha": 81.25, "beta": 80.32, "gamma": 76.3}, "sites": [["N", "2i", 0.2975, 0.5985, 0.8101], ["H", "2i", 0.003, 0.599, 0.576], ["H", "2i", 0.073, 0.206, 0.605], ["H", "2i", 0.172, 0.667, 0.821], ["H", "2i", 0.174, 0.962, 0.313], ["H", "2i", 0.195, 0.665, 0.096], ["H", "2i", 0.237, 0.434, 0.709], ["H", "2i", 0.296, 0.136, 0.881], ["H", "2i", 0.319, 0.523, 0.864], ["H", "2i", 0.351, 0.743, 0.056], ["H", "2i", 0.372, 0.988, 0.839], ["H", "2i", 0.394, 0.665, 0.807], ["H", "2i", 0.444, 0.259, 0.437], ["H", "2i", 0.479, 0.46, 0.686], ["H", "2i", 0.488, 0.929, 0.391], ["Cd", "1a", 0, 0, 0], ["C", "2i", 0.0586, 0.7838, 0.434], ["C", "2i", 0.1004, 0.6673, 0.5374], ["C", "2i", 0.2018, 0.8822, 0.3798], ["C", "2i", 0.2858, 0.6475, 0.5853], ["C", "2i", 0.3326, 0.5167, 0.6945], ["C", "2i", 0.3845, 0.8656, 0.429], ["C", "2i", 0.428, 0.7478, 0.5314], ["O", "2i", 0.096, 0.1724, 0.1197], ["O", "2i", 0.1432, 0.4487, 0.1433], ["O", "2i", 0.2211, 0.7631, 0.0689], ["O", "2i", 0.2577, 0.0675, 0.8515], ["O", "2i", 0.3523, 0.2983, 0.9763], ["O", "2i", 0.414, 0.2002, 0.186], ["S", "2i", 0.2507, 0.2811, 0.1075]]}}, "measured": ["Measured at 120 K: a = 6.636 Å, b = 8.138 Å, c = 11.087 Å, α = 81.25°, β = 80.32° and γ = 76.30° (Amini et al., Acta Crystallographica E, 2007; COD 2215683). The relaxed volume is 3.3% smaller. In the measured cell, the relaxed fractional coordinates put every atom but H within 0.12 Å of its measured place, and every H within 0.29 Å. A measured place of H is often rough, above all where it was found with X-rays, which hardly see H and put it too near the atom that it is bonded to."], "notes_on_the_results": {"notes": ["DFT reaches this structure both by itself and after a learned potential has taken the relaxation's first steps. No distortion of lower symmetry was looked for, except any that an order of spins or orbitals brings, so the crystal may be unstable against one.", "Through its 6 O, Cd shares corners with 2 S. Through its 4 O, S shares a corner with 1 Cd. That count leaves out N and C.", "The strongest bonds, judged by their lengths, form separate CdH₈S₂O₁₂ and C₇H₁₀N groups, and the shortest contact between those is H–O at 1.70 Å. That joins two of one kind of part, and not parts of different kinds. Between atoms other than H it is O–O at 2.68 Å.", "No moments survive from a start with parallel spins.", "The band gap is indirect, from the zone-boundary point k = (0.5, 0.5, 0.5) to the zone-boundary point k = (0, 0, 0.5). The least direct gap lies at the zone-boundary point k = (0, 0, 0.5). Here k is in the reciprocal axes of the conventional cell."]}, "run_times": {"relaxation_and_ground_state": ["The learned potential PET-MAD, first guess at the structure, which DFT may not use (59 atoms): 43 s on 4 vCPUs (Intel Xeon).", "r²SCAN+rVV10 single point, 2 runs (59 atoms, 18 k-points, spin-polarised): 9 to 12 s each on 16 vCPUs (AMD EPYC).", "r²SCAN+rVV10 relaxation, 4 runs (59 atoms): from 23 s (12 k-points, 10 steps) to 46 s (18 k-points, 13 steps) on 16 vCPUs (Intel Xeon), summing to 2.3 min.", "r²SCAN+rVV10 single point with band energies, 2 runs (59 atoms, 18 k-points): 27 s (bands at 47 k-points) and 72 s (bands at 105 k-points) on 16 vCPUs (Intel Xeon).", "Together these used 72 vCPU-minutes."]}}